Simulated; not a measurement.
{"formula": "Li6Ho(BO3)3", "space_group": "P2_1/c", "property": "point defect", "of": {"defect": "Ho on Li's site", "site": ["Li", "4e", 0.4291, 0.0037, 0.3236]}, "method": {"name": "HSE06 supercell at one k-point, with the atoms held where r²SCAN left them after a search in PBEsol, and corrected for its size, with the 4f electrons of Ho held in the core, as many as Ho³⁺ has", "program": "VASP 6.6.1, with our DFT code for the band gap and the permittivities, and pydefect 0.10.1 for the correction", "known_error": "This sort of defect wasn't checked systematically, but donors' levels deeper than 0.1 eV were 0.3 eV from measured ones on average, and anion vacancies' 0.5 eV; any level at which the 4f shell of Ho gains or loses an electron is missing, and so is any charge that needs one."}, "notes": ["Only the nearest neighbours are listed, so longer bonds may be left out.", "The remaining notes are on the crystal's structure and ground state.", "Ho is calculated as trivalent, with its 4f electrons held in the core, so their moment and levels are left out. Its PAW file is pslibrary's, regenerated with an added f projector that was set by agreement with VASP.", "The gap in r²SCAN is usually too narrow, but the 4f levels that are left out, above all Pr's and Tb's, can really lie inside a wide gap, and make the real one narrower still."], "caution": "Some of these results are doubtful; see the notes after them.", "values": {"host_band_gap_eV": 6.59, "stable_charges": [2, 0, -2], "further_charges_may_be_stable": true, "transition_levels": [{"charges": "+2/0", "above_valence_band_eV": 5.1, "below_conduction_band_eV": 1.49}, {"charges": "0/-2", "above_valence_band_eV": 5.98, "below_conduction_band_eV": 0.61}]}, "structure": {"cell": {"a": 7.144, "b": 16.285, "c": 6.611, "beta": 105.28}, "sites": [["Li", "4e", 0.0459, 0.03, 0.1705], ["Li", "4e", 0.0609, 0.7049, 0.0457], ["Li", "4e", 0.1936, 0.5347, 0.0557], ["Li", "4e", 0.2154, 0.2058, 0.8657], ["Li", "4e", 0.3643, 0.0531, 0.9166], ["Li", "4e", 0.4291, 0.0037, 0.3236], ["Ho", "4e", 0.4194, 0.6903, 0.8475], ["B", "4e", 0.0599, 0.6155, 0.6892], ["B", "4e", 0.2147, 0.1213, 0.5001], ["B", "4e", 0.4145, 0.6354, 0.3381], ["O", "4e", 0.0363, 0.0884, 0.4141], ["O", "4e", 0.0782, 0.6987, 0.7292], ["O", "4e", 0.1076, 0.0788, 0.9241], ["O", "4e", 0.2237, 0.5685, 0.7711], ["O", "4e", 0.2409, 0.2032, 0.5581], ["O", "4e", 0.3526, 0.6854, 0.1648], ["O", "4e", 0.3818, 0.0744, 0.5401], ["O", "4e", 0.4104, 0.5525, 0.3238], ["O", "4e", 0.491, 0.674, 0.5289]], "relaxed_in": "r²SCAN", "starting_structure": "a measured one from the Crystallography Open Database"}, "ground_state": {"method": "r²SCAN", "program": "our DFT code", "energy_above_hull_meV_per_atom": 2, "magnetic_order_without_4f_moments": "none"}, "notes_on_the_results": {"notes": ["Charges from +2 to −2 were calculated, in a supercell of 228 atoms whose images lie 10.9 Å apart. There, at one mean-value k-point, away from Γ, VASP relaxed 22 defect structures with PBEsol, and then, with r²SCAN, the best at each charge that the defect held. A relaxation stops, often at its first step in the second functional, once it is predicted to gain under 4 meV more in the first or 8 meV in the second, and that gain is counted. One that runs out of steps may have up to 50 meV left. The size correction (after Kumagai and Oba) uses a static permittivity of 6.9 to 9.0 by axis. Of three sites it is on the one that is lowest at a charge of +2, by 0.28 and 0.50 eV in PBEsol. Its other charges were started only there, and on another site its levels may differ. Of the six sites that Li has, only three were calculated.", "VASP then ran HSE06 on five of the defect's structures and on the perfect cell, with the atoms held. Those are the states that were stable in r²SCAN or might become so, and the hybrid hasn't tested any other charge. The valence-band top is the perfect cell's highest level, moved by r²SCAN's step from its k-point to the true top, and the gap of 6.6 eV is HSE06's by our DFT code. The 4f electrons of Ho are held in the core, so any band edge, level or trapping that they would bring is left out.", "As the Fermi level rises through the gap, the defect's charge goes from +2 to 0, then −2. (+2/0) lies 5.10 eV above the valence-band top and 1.49 eV below the conduction-band bottom. It takes more than one electron at once, but there the charge +1 lies 0.05 eV higher, so near that a negative U isn't shown. (0/−2) lies 5.98 eV above the valence-band top and 0.61 eV below the conduction-band bottom. It takes more than one electron at once (negative U), and there the charge −1 lies 0.14 eV higher.", "Counting from the valence-band top, the study from r²SCAN's energies, in the same gap, has (+2/+1) at 5.04 eV; (+1/0) at 5.11 eV; (0/−2) at 5.90 eV.", "At a charge of +2, it has 7 O at 2.10 to 2.47 Å, where Li had 4 O at 1.84 to 1.93 Å, and lies 1.0 Å off the site, and one Li atom has moved 1.3 Å away from the defect's site. At a charge of 0, it has 5 O at 2.13 to 2.49 Å and 2 B at 2.52 to 2.60 Å, where Li had 4 O at 1.84 to 1.93 Å (of which 1 O is now 3.02 Å away), and lies 1.2 Å off the site, and one Li atom has moved 1.4 Å away from the defect's site. At a charge of −2, it has 6 O at 2.22 to 2.61 Å, 1 B at 2.49 Å and 1 Li at 2.71 Å, where Li had 4 O at 1.84 to 1.93 Å and 1 Li at 2.61 Å, and lies 1.0 Å off the site, and one Li atom has moved 1.4 Å off its site.", "In the study in r²SCAN, the last electron at a charge of −2 is bound hardly more deeply, if at all, than one that traps itself in the perfect crystal, which gains 0.85 eV with its self-interaction avoided. So it may belong or pass to the host, and that charge may not be stable. HSE06 often makes so wide a gap too narrow, by a few tenths of an eV or, in the widest, by over 2 eV, so levels may lie further from one edge or both than is given, and one just inside the true gap may be missed."]}, "run_times": {"this_property": ["Our DFT code, r²SCAN single point (76 atoms, 16 k-points): 13 s on 16 vCPUs (AMD EPYC).", "Our DFT code, HSE06 single point (76 atoms, 10 k-points): 3.0 min on 32 vCPUs (AMD EPYC).", "Our DFT code, r²SCAN single point with band energies (76 atoms, 24 k-points, bands at 4 k-points): 19 s on 16 vCPUs (AMD EPYC).", "Our DFT code, r²SCAN DFPT Γ-point phonons, permittivity and Born charges with their ground state (76 atoms, 16 k-points): 1.8 h on 16 vCPUs (AMD EPYC).", "pydefect, finite-size charge corrections, 27 runs: 3 to 6 s each on 4 vCPUs, summing to 1.9 min.", "Its runs, timed or not, include those on the perfect crystal, and the semilocal search for the defect's structures."]}}